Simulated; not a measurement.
{"formula": "NiF2", "space_group": "P4_2/mnm", "property": "an error bar on a formation energy", "method": {"name": "BEEF-vdW's ensemble, starting from the crystal as relaxed in r²SCAN+U (U = 2.4 eV on Ni)", "program": "VASP 6.6.1", "settings": {"compare": "elements"}, "run_in": "BEEF-vdW", "as_run": ["Energies in BEEF-vdW, by VASP. Each spread is one standard deviation over its ensemble of functionals, with the structures and densities held.", "The crystal was relaxed again in BEEF-vdW, from its ground state's magnetic order, and its volume grew by 6.6%."], "by_quantity": ["formation energy: BEEF-vdW, with its ensemble's spread"], "in_general": "The crystal, its elements and competing phases are relaxed in BEEF-vdW, a trained functional with an ensemble of variants (Wellendorff et al., 2012). Of our 124 nonmagnetic compounds, 65% had a measured enthalpy within one spread. BEEF-vdW's formation enthalpies were 0.18 eV per atom too shallow for insulators, 0.12 for carbides, nitrides and borides, and about right for intermetallics. The spread misses errors that all variants share, as in NiO. VASP gives the energies, their parts, forces and stresses, and ASE makes the ensemble's members from the parts. Our own scripts step the structures to their minima, take differences between phases, and work out the members' spread and shares."}, "notes": ["Energies in BEEF-vdW, by VASP. Each spread is one standard deviation over its ensemble of functionals, with the structures and densities held.", "It wasn't set against any competing phase.", "BEEF-vdW is run without the Hubbard U that the ground state had on Ni, so a partly filled shell's gap may shrink or close.", "All the ensemble's functionals are GGAs, so its spread leaves out what a U or exact exchange would do to d or f electrons with moments. Our 124 test compounds had no moments."], "values": {"formation_energy_in_BEEF-vdW_in_eV_per_atom": -1.86, "spread_of_the_formation_energy_over_BEEF-vdW's_ensemble_in_eV_per_atom": 0.251}, "structure": {"cell": {"a": 4.663, "c": 3.072}, "sites": [["Ni", "2a", 0, 0, 0], ["F", "4f", 0.303, 0.303, 0]], "relaxed_in": "r²SCAN+U (U = 2.4 eV on Ni)", "starting_structure": "a measured one from the Crystallography Open Database"}, "notes_on_the_results": {"notes": ["The crystal was relaxed again in BEEF-vdW, from its ground state's magnetic order, and its volume grew by 6.6%.", "Formation energy: −1.860 eV per atom, with a spread of 0.251, from ferromagnetic fcc Ni (space group Fm-3m) and F₂ molecules."], "on_the_method": {"uncertainty_of_the_calculation": {"formation energy": "0.25 eV per atom"}}}, "run_times": {"this_calculation": ["VASP, BEEF-vdW single point, 2 runs (6 atoms, spin-polarised): 27 s (72 k-points, light settings) and 71 s (300 k-points) on 16 vCPUs.", "The learned potential PET-OMat, finite-difference Hessian to precondition DFT's relaxation (6 atoms): 10 s on 4 vCPUs (Intel Xeon).", "VASP, BEEF-vdW relaxation (6 atoms, 72 k-points, spin-polarised, 4 steps): 2.0 min on 16 vCPUs (AMD EPYC).", "VASP, BEEF-vdW single point with its error ensemble, 3 runs: from 40 s (1 atom, 21×21×21 k-mesh, spin-polarised) to 3.0 min (2 atoms, 1 k-point) on 16 vCPUs, summing to 4.4 min.", "Together these used 2.2 vCPU-hours."]}}